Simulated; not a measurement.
{"material": "amorphous Ga₂₂S₃₀Se₂₇Te₂₁", "nominal_atomic_percent": {"Ga": 22.0, "S": 30.0, "Se": 27.0, "Te": 21.0}, "how_its_cells_were_made": "A learned potential (a NEP) cooled 6 melts of about 100 atoms (starting temperature 1200 K) at 0.7 K/ps, under 0.3 GPa, and another, PET-MAD, annealed them. VASP, in r²SCAN+rVV10 without spin, then relaxed each glass's atoms and volume at 0 K. The melts were cooled under a load, which was chosen to bring six trial glasses near their measured densities. So fast a quench leaves more disorder than a real glass has, and the composition may really crystallise or unmix.", "cells": 6, "density": {"method": "The volume that VASP's r²SCAN+rVV10 gave after the learned potential's quench.", "known_error": "It was about 4% under the measured density in 32 chalcogenide glasses and films.", "g_per_cm3": 4.32}, "thermal_conductivity": {"method": "Calculated by the harmonic theory of Allen and Feldman, in r²SCAN+rVV10 without spin, by our plane-wave PAW DFT code. That relaxed each cell's atoms again at its volume, to 0.003 eV/Å, and found its force constants by perturbation theory, at 420 eV and Γ. They were interpolated to 4×4×4 wavevectors. The long-ranged forces of the Born charges are left out in every cell, where the filled and empty levels at that k-point, which may be a defect's, lie within 0.5 eV, and the levels there are smeared by 0.05 eV. A mode's diffusivity sums its couplings to the others by the heat flux, and we gave that sum's delta function a Gaussian's standard deviation of 0.42 to 0.44 meV, which is four spacings of the lower half of the modes. The modes have Bose–Einstein statistics, and the structure is frozen at every temperature. Anharmonicity, the long free paths of sound waves, any electrons' heat and a film's interfaces are left out.", "known_error": "It usually reads low, and it failed its check on changes. For about 35 chalcogenide glasses and films at room temperature, it gave a median of about 0.75 of the measured value, and 0.6 to 1.15 for eight in ten. Most bulk selenides read about 0.7, as did Ge₂Sb₂Te₅, the best-measured film, while one laboratory's films and two Te-rich glasses mostly read high. It followed the changes among bulk Ge–Ga–Se glasses, but among like tellurides it did worse than assuming none. Other temperatures are unchecked, and many such glasses soften or crystallise below 600 K.", "numerical_tests": "In tests on about ten chalcogenide cells, another k-point moved the value at 300 K by up to 4%, and the recommended 500 eV by about 1% at most. Leaving out the Born charges' forces lowered it by 2 to 6%. VASP's force constants, with our own sum, gave 7% more in one cell. Twice the atoms moved GeSe₂'s by −1 ± 3%.", "cautions": ["Some of these results are doubtful; see the notes after them."], "at_300_k_w_per_m_k": 0.16, "its_standard_error_over_the_cells": 0.005, "by_cell_at_300_k_w_per_m_k": {"1": 0.153, "2": 0.16, "3": 0.172, "4": 0.158, "5": 0.142, "6": 0.176}, "thermal_diffusivity_at_300_k_mm2_per_s": 0.117, "by_temperature_w_per_m_k": {"100 K": 0.143, "150 K": 0.152, "200 K": 0.157, "250 K": 0.159, "300 K": 0.16, "400 K": 0.161, "500 K": 0.162, "600 K": 0.162}, "notes_on_the_results": {"cautions": ["In cell 1, some interpolated modes away from Γ are imaginary, and are left out."]}}, "minimum_thermal_conductivity": {"method": "Cahill and Pohl's formula, for comparison, with the speeds of sound from Voigt's averages of VASP's r²SCAN+rVV10 elastic constants. For those a learned potential proposed how the ions follow a strain.", "known_error": "It reads high. For about 35 chalcogenides, the value at 300 K was a median 1.3 times the measured one, and 1.1 to 2.1 for eight in ten. Such cells' Young's moduli average about 14% under the measured ones, so the speeds are probably a little low.", "longitudinal_and_transverse_speeds_km_per_s": [2.6, 1.44], "at_300_k_w_per_m_k": 0.32, "at_high_temperature_w_per_m_k": 0.33}, "thermodynamics": {"method": "Our harmonic sums over the same r²SCAN+rVV10 modes of our DFT code, at constant volume.", "known_error": "They weren't checked against measurements. They leave out anharmonicity, expansion, the glass transition and the configurational entropy.", "heat_capacity_j_per_g_k": {"100 K": 0.22, "150 K": 0.268, "200 K": 0.294, "250 K": 0.309, "300 K": 0.318, "400 K": 0.327, "500 K": 0.332, "600 K": 0.335}, "vibrational_entropy_at_300_k_j_per_k_and_mole_of_atoms": 38.3, "zero_point_energy_mev_per_atom": 30.8}, "vibrations": {"method": "Our sums over the same harmonic r²SCAN+rVV10 modes and Allen–Feldman diffusivities of our DFT code, with the cells pooled. A participation ratio is 1 where all atoms share a mode's energy equally.", "known_error": "They weren't checked against measurements. In four cells of various glasses, VASP's wavenumbers agreed within about 5 cm⁻¹ (root mean square). So small a cell describes the lowest band poorly, and overstates a localised mode's participation ratio.", "columns": ["per cent of the modes", "their mean diffusivity in mm²/s", "per cent of the conductivity at 300 K", "their mean participation ratio at Γ"], "by_wavenumber_per_cm": {"0 to 50": [13.4, 0.317, 39.0, 0.31], "50 to 100": [24.5, 0.175, 39.1, 0.4], "100 to 150": [17.1, 0.094, 14.4, 0.31], "150 to 200": [9.3, 0.025, 2.1, 0.12], "200 to 250": [10.9, 0.02, 1.9, 0.1], "250 to 300": [6.9, 0.019, 1.0, 0.09], "300 to 350": [9.8, 0.023, 1.7, 0.09], "350 to 400": [6.9, 0.017, 0.8, 0.07], "400 to 450": [1.1, 0.004, 0.0, 0.04], "450 to 500": [0.1, 0.0, 0.0, 0.02]}}, "run_times": ["r²SCAN+rVV10 relaxation, perturbation theory and Allen–Feldman sums in our DFT code, 6 runs (100 atoms): 2,534 to 2,992 s each on 16 vCPUs (AMD EPYC)."]}